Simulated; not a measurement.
{"title": "The residual resistivity of W2N (fcc metal with ordered N in half of its octahedral holes) with vacancies on sites of N, 6.2 for each 100 of all its sites, which is 19% of its N sites", "composition, at.%": {"W": 71.1, "N": 28.9}, "the perfect crystal": "W2N (fcc metal with ordered N in half of its octahedral holes), I4_1/amd (141)", "series": ["The residual resistivity of W2N (fcc metal with ordered N in half of its octahedral holes) with vacancies on sites of N", "The residual resistivity of W2N (fcc metal with ordered N in half of its octahedral holes) with defects, about 6 for each 100 of all the crystal's sites", "The residual resistivity of nitrides with vacancies on sites of N, about 6 for each 100 of all the crystal's sites"], "method": "The Kubo–Greenwood formula, summed by our own script on the levels and velocities of plane-wave PAW DFT in VASP 6.6.1, in r²SCAN, PBEsol and LDA, all on structures that PBEsol relaxed at 520 eV on 2×2×2 k-points. Each method has one self-consistent run on each cell, on 8 other inequivalent k-points, at 400 eV, with a Gaussian smearing of 0.1 eV and the PBE PAW datasets N and W. The runs have no spin, and no moments were tried. A periodic cell conducts perfectly by itself, so each one's conductivity, as a mean over directions, was summed with an added scattering rate η of 0.1 to 0.5 eV (a Lorentzian's half width), and fitted to 1/(ρ + aη) + cη. The result is the cells' mean ρ, and the extrapolation is our own. The atoms are at rest, so it leaves out phonons, as well as grain boundaries, surfaces, spin–orbit coupling and localisation beyond the cell.", "structures found by": "Three supercells of different shapes each had 128 W and 64 N sites. In each, 12 random N atoms were taken out. Each cell was shaken and relaxed on the learned potential PET-MAD, and PBEsol then relaxed its atoms and its cell. The disorder is frozen in, and wasn't annealed. We didn't calculate whether the crystal would hold so much, or would hold it in this form, so a real film may instead have other defects, clusters or a second phase.", "our tests": "We compared about 680 of our results with about 3 defects for each 100 sites, in PBEsol, with the dilute limit by another method and program, which they needn't match exactly. In hosts with ample carriers, about 530 defects with no spin gave a median of 0.99 times that limit, with four fifths between 0.78 and 1.22 times, and all between 0.3 and 2.5. Another 70 weak scatterers, whose limit is under 5 µΩ·cm, gave 0.8 to 2.3 times, and 34 that were run with spin 0.2 to 1.9. In semimetals and other hosts with few carriers, 46 gave 0.1 to 3.3 times. That leaves out the cases that we call unresolved and ten whose guests lay in another place, and no larger amount was compared. The functionals share these errors, so their spread is no bound on them.", "lab check": "This method narrowly passed its lab check on crystals. r²SCAN (or PBEsol, for three with moments) was off by a factor of 1.32 on average, where our limit for passing is 1.35, against the measured residual resistivities of 21 crystals with 2 to 26% of vacancies or solutes. It gave 0.6 to 1.3 times the measured value, but 3.5 times for one nitride whose perfect crystal is unstable. It put in the right order all ten pairs that differ only in amount, and whose measured values differ by over 20%. None had interstitials or exchanged atoms, and none was of NiAl, TiN, Ru, Mo, Rh or Ir.", "doubts": ["Some of these results are doubtful; see the notes after them."], "results": {"r²SCAN": {"the residual resistivity, in µΩ·cm": 69.2, "the same from each cell alone, µΩ·cm": [73.5, 66.6, 67.6], "the same from η of 0.2 to 0.6 eV, µΩ·cm": 73.3, "the same for the perfect crystal, which should give zero, µΩ·cm": 2.6, "states at the Fermi level, per eV and atom": 0.45, "the perfect crystal's states there": 0.56}, "PBEsol": {"the residual resistivity, in µΩ·cm": 66.6, "the same from each cell alone, µΩ·cm": [71.6, 63.0, 65.2], "the same from η of 0.2 to 0.6 eV, µΩ·cm": 71.1, "the same for the perfect crystal, which should give zero, µΩ·cm": 2.8, "states at the Fermi level, per eV and atom": 0.47, "the perfect crystal's states there": 0.6}, "LDA": {"the residual resistivity, in µΩ·cm": 66.3, "the same from each cell alone, µΩ·cm": [71.5, 62.7, 64.7], "the same from η of 0.2 to 0.6 eV, µΩ·cm": 70.8, "the same for the perfect crystal, which should give zero, µΩ·cm": 2.8, "states at the Fermi level, per eV and atom": 0.47, "the perfect crystal's states there": 0.6}}, "the methods' range, as % of their mean": 4, "the resistivity over the number of defects for each 100 of all the sites, µΩ·cm": {"r²SCAN": 11, "PBEsol": 11, "LDA": 11}, "each element's rough share of the states at the Fermi level within the atoms' spheres, in r²SCAN, %": {"W": 96, "N": 4}, "the relaxed cells, in PBEsol": {"density, g/cm³": 18.0, "the perfect crystal's density, g/cm³": 17.8, "swelling over the perfect crystal with as many sites, % by volume (unsure by 0.5 points or more)": -2.0, "the largest principal strain of any cell against the perfect crystal, at equal volumes, % (unsure by up to 2 points)": 1.4, "rms move of the atoms from their sites, Å": 0.09, "shortest and typical distance from an atom of the first element to the nearest of the second, Å": {"N–N": [2.76, 2.82], "N–W": [2.06, 2.1], "W–W": [2.63, 2.71]}}, "the first cell": {"vectors, Å": [[-6.29, -10.492, -3.968], [10.487, -6.303, -3.953], [2.111, -6.297, 11.887]], "atoms, Å": [["N", 2.07, -14.7, -3.97], ["N", 2.1, -12.55, -2.04], ["N", 2.13, -16.77, 5.98], ["N", 4.17, -14.73, 2.02], ["N", 6.27, -14.7, -3.95], ["N", 6.32, -12.6, -1.96], ["N", 6.28, -18.9, 3.95], ["N", -4.17, -12.6, 0.0], ["N", 6.3, -16.81, -2.03], ["N", -2.09, -10.51, -3.9], ["N", -2.03, -8.39, -1.98], ["N", -2.08, -14.69, 3.9], ["N", -2.13, -12.61, 5.93], ["N", 0.02, -10.46, 2.02], ["N", 2.08, -10.53, -3.95], ["N", 2.09, -14.74, 3.91], ["N", 4.14, -12.63, 0.03], ["N", 4.17, -10.5, 2.01], ["N", 6.29, -10.47, -3.89], ["N", 6.23, -8.4, -1.9], ["N", 6.29, -14.69, 3.92], ["N", 6.27, -12.64, 5.93], ["N", 8.4, -12.58, 0.07], ["N", 8.41, -10.5, 1.97], ["N", -2.12, -10.5, 3.94], ["N", 8.38, -14.69, 2.01], ["N", 0.0, -8.43, 0.01], ["N", 0.03, -12.6, 7.99], ["N", 0.0, -10.51, 9.92], ["N", 2.1, -10.51, 3.91], ["N", 2.12, -8.4, 5.95], ["N", 4.21, -8.37, 0.07], ["N", 4.16, -6.31, 1.93], ["N", 4.26, -12.6, 7.9], ["N", 2.1, -4.22, -2.01], ["N", 6.36, -10.46, 3.99], ["N", 6.32, -8.41, 5.94], ["N", 8.4, -8.38, 0.04], ["N", 2.1, -16.79, -2.07], ["N", 6.29, -4.19, -1.89], ["N", 0.02, -4.2, -0.07], ["N", -0.01, -2.12, 1.93], ["N", 0.02, -8.35, 7.94], ["N", 10.54, -12.58, 5.98], ["N", 2.13, -6.28, 4.0], ["N", 2.12, -4.21, 5.89], ["N", 4.22, -4.2, -0.01], ["N", -2.09, -12.57, -2.05], ["N", 4.28, -8.38, 7.85], ["N", 0.02, -14.7, 2.05], ["N", 10.44, -6.3, -3.95], ["N", 4.21, -14.66, -5.97], ["W", 2.08, -14.7, -1.83], ["W", 4.18, -14.69, -3.83], ["W", 4.19, -14.76, -0.08], ["W", 2.09, -14.74, 1.77], ["W", 2.13, -18.87, 5.87], ["W", 4.21, -18.89, 3.93], ["W", 2.12, -12.6, -4.16], ["W", 0.01, -12.58, -1.96], ["W", 4.22, -16.82, 2.01], ["W", 6.23, -16.8, 0.08], ["W", 6.32, -16.8, 4.0], ["W", 4.28, -16.8, 5.83], ["W", 6.26, -14.7, -1.84], ["W", -2.09, -8.38, 0.13], ["W", -2.08, -8.4, 3.84], ["W", 6.28, -14.71, 1.81], ["W", 4.2, -12.53, -5.84], ["W", -2.08, -12.56, 8.03], ["W", 6.28, -12.6, -4.08], ["W", 4.18, -12.6, -2.08], ["W", -4.25, -12.6, 2.15], ["W", -2.04, -12.6, 0.08], ["W", -2.1, -12.6, 3.83], ["W", 6.2, -18.9, 1.85], ["W", -2.08, -10.48, -1.79], ["W", 0.01, -10.46, -3.79], ["W", 0.01, -10.55, -0.09], ["W", -2.08, -10.52, 1.84], ["W", -2.08, -14.73, 6.02], ["W", 0.02, -14.7, 4.17], ["W", 0.02, -14.7, 7.78], ["W", -4.18, -8.38, -2.12], ["W", 0.0, -12.59, 1.94], ["W", 2.03, -12.61, 0.07], ["W", 2.09, -12.61, 3.99], ["W", 0.05, -12.6, 5.88], ["W", 2.1, -10.42, -1.85], ["W", 4.18, -10.5, -3.98], ["W", 4.19, -10.49, -0.1], ["W", 2.09, -10.54, 1.79], ["W", 2.12, -14.64, 6.03], ["W", 4.19, -14.7, 4.13], ["W", 2.1, -8.41, -3.95], ["W", 0.1, -8.37, -2.09], ["W", 4.22, -12.6, 2.13], ["W", 6.29, -12.6, 0.14], ["W", 6.31, -12.59, 3.84], ["W", 4.12, -12.62, 5.82], ["W", 6.29, -10.49, -1.8], ["W", 8.4, -10.52, -3.81], ["W", 8.38, -10.49, -0.16], ["W", 6.3, -10.51, 1.88], ["W", 6.3, -14.76, 6.04], ["W", 8.39, -14.73, 4.14], ["W", 6.29, -8.34, -4.02], ["W", 4.12, -8.4, -2.05], ["W", 8.4, -12.59, 2.19], ["W", 0.01, -6.29, 3.93], ["W", 10.49, -12.51, 3.88], ["W", 8.4, -12.62, 6.01], ["W", -2.08, -10.49, 6.06], ["W", 0.0, -10.5, 4.13], ["W", 0.01, -10.49, 7.79], ["W", 8.36, -16.81, 5.88], ["W", 0.01, -8.31, 2.1], ["W", 2.09, -8.4, -0.01], ["W", 2.08, -8.39, 3.85], ["W", 0.01, -8.4, 5.83], ["W", -2.13, -6.3, -1.79], ["W", 2.13, -12.59, 7.88], ["W", 0.0, -6.3, 0.04], ["W", 8.45, -12.6, -2.04], ["W", 2.11, -10.55, 6.02], ["W", 4.22, -10.51, 4.12], ["W", 4.22, -10.5, 7.78], ["W", 2.12, -10.47, 9.72], ["W", 4.22, -8.39, 2.18], ["W", 6.31, -8.41, 0.21], ["W", 6.32, -8.33, 3.85], ["W", 4.21, -8.38, 5.76], ["W", 2.08, -6.38, -1.88], ["W", 6.37, -12.6, 8.03], ["W", 4.16, -6.3, -0.2], ["W", 2.03, -6.3, 1.89], ["W", 6.37, -10.51, 6.11], ["W", 8.48, -10.5, 4.1], ["W", 8.43, -10.5, 7.87], ["W", 4.21, -4.2, -2.15], ["W", 8.46, -8.4, 2.17], ["W", 10.49, -8.39, 0.11], ["W", 4.17, -18.9, 0.0], ["W", 2.12, -18.86, 1.96], ["W", 6.28, -6.31, -2.01], ["W", 10.42, -12.6, 8.05], ["W", 8.4, -6.29, -0.22], ["W", 6.28, -6.29, 2.03], ["W", 10.5, -10.5, 5.97], ["W", -4.21, -14.69, 4.04], ["W", 6.33, -20.99, 3.81], ["W", 2.1, -14.68, -6.1], ["W", 0.01, -4.25, 2.05], ["W", 2.11, -4.22, 0.12], ["W", 2.09, -4.2, 3.77], ["W", 10.51, -10.5, 2.05], ["W", 10.49, -14.7, 6.09], ["W", 2.12, -8.38, 8.05], ["W", 0.03, -2.09, -0.17], ["W", 8.39, -8.39, -2.08], ["W", 2.1, -6.29, 6.13], ["W", 4.27, -6.29, 4.03], ["W", -2.08, -16.78, 3.99], ["W", 2.18, -6.29, 9.81], ["W", 4.22, -4.2, 2.12], ["W", 0.0, -14.69, -3.73], ["W", 0.0, -14.7, -0.06], ["W", -2.08, -14.68, 1.78], ["W", 4.21, -8.35, 9.96], ["W", 6.4, -8.38, 8.04], ["W", -2.11, -12.6, -4.18], ["W", -4.19, -12.6, -2.12], ["W", 0.01, -16.8, 1.93], ["W", 2.1, -16.8, 0.05], ["W", 2.13, -16.86, 3.85], ["W", 0.0, -16.79, 5.87], ["W", 4.21, -16.79, -5.81], ["W", -4.18, -10.49, -4.01], ["W", -4.19, -10.5, -0.17], ["W", 4.2, -16.79, -1.95]]}, "notes_on_the_results": {"doubts": ["In our other runs this crystal has imaginary harmonic phonons in PBEsol, though those hadn't converged with their meshes, and the perfect supercell's atoms moved little here. "]}, "run_times": ["relaxations with the learned potential PET-MAD, and not DFT, 4 runs (180 to 192 atoms): 22 to 35 s each on 4 vCPUs (Intel Xeon).", "PBEsol relaxation, in VASP, 4 runs (180 to 192 atoms): 1,175 to 2,531 s each on 32 vCPUs (AMD EPYC, Intel Xeon).", "r²SCAN single point with optical matrix elements, in VASP, 6 runs (180 to 192 atoms): 1,267 to 2,222 s each on 32 vCPUs (AMD EPYC).", "PBEsol single point with optical matrix elements, in VASP, 6 runs (180 to 192 atoms): 832 to 1,994 s each on 32 vCPUs (AMD EPYC, Intel Xeon).", "LDA single point with optical matrix elements, in VASP, 6 runs (180 to 192 atoms): 734 to 1,803 s each on 32 vCPUs (AMD EPYC, Intel Xeon)."]}